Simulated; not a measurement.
{"formula": "La3Cu3Ag", "space_group": "C2/m", "property": "relaxed structure and formation energy", "method": {"name": "r²SCAN", "program": "dft", "known_error": "On alloys and other crystals with few anions or none in our tests, it missed measured formation enthalpies by 0.05 eV per atom and volumes by 1.5% on average. Its competing phases and elements may have used any of our builds. Put on one zero, their energies agreed within 0.13 meV per atom in nine of ten, but about one magnetic run in fifty ended in another state."}, "notes": ["The hull is built from a list of measured and predicted phases of these elements, in the same method. Most of those were relaxed by a learned potential and then loosely by DFT, which in a few left the potential's cell as it was.", "In our tests the cohesive energies of 22 transition metals missed by 0.4 eV per atom on average, and a compound carries its elements' errors in proportion.", "The states at the Fermi level are averaged over about 0.1 eV.", "A label such as La1 counts that element's sites, in the structure's order.", "The formation energy is relative to double hcp La, fcc Cu and fcc Ag.", "Our list of phases has no other structure of this formula, so none was compared."], "values": {"formation_energy_eV_per_atom": -0.165, "energy_above_hull_meV_per_atom": 41, "cohesive_energy_eV_per_atom": 3.93, "band_gap_eV": 0.0, "states_at_fermi_level_per_eV_per_atom": 0.77, "unenhanced_sommerfeld_coefficient_mJ_per_K2_per_mol_of_atoms": 1.81, "density_g_per_cm3": 7.09, "volume_Å3_per_atom": 23.94, "magnetic_order": "none", "dimensions_of_bonding": 3, "is_polar": false, "nearest_neighbours_Å": {"Cu–Cu": 2.48, "Cu–Ag": 2.63, "La–Ag": 3.08, "La–Cu": 3.09}, "neighbours": {"La1": "4 Ag (2 at 3.08, 1 at 3.14 and 1 at 3.31 Å), 7 Cu at 3.09 to 3.34 Å and 4 La (1 at 3.69, 1 at 3.77 and 2 at 4.01 Å)", "La2": "7 Cu at 3.09 to 3.28 Å and 6 La (1 at 3.73, 2 at 3.74 and 3 at 3.85 Å)", "La3": "6 Cu at 3.09 to 3.29 Å, 2 Ag at 3.29 Å and 6 La at 3.73 to 4.01 Å", "Cu1": "1 Cu at 2.48 Å, 3 Ag (2 at 2.63 and 1 at 3.07 Å) and 6 La at 3.09 to 3.30 Å", "Cu2": "2 Cu at 2.51 and 2.52 Å (122° apart) and 7 La at 3.09 to 3.28 Å", "Cu3": "1 Cu at 2.52 Å, 1 Ag at 2.71 Å (Cu–Cu–Ag 117°) and 7 La at 3.09 to 3.34 Å", "Ag": "4 Cu (2 at 2.63, 1 at 2.71 and 1 at 3.07 Å) and 6 La at 3.08 to 3.31 Å"}, "lowest_mixture_of_other_formulas": [{"formula": "LaCu2", "space_group": "P6/mmm", "share_of_atoms": 0.429, "formation_energy_eV_per_atom": -0.195, "structure_is_from": "the Materials Project"}, {"formula": "LaCu", "space_group": "Pnma", "share_of_atoms": 0.286, "formation_energy_eV_per_atom": -0.162, "structure_is_from": "the Materials Project"}, {"formula": "LaAg", "space_group": "Pnma", "share_of_atoms": 0.286, "formation_energy_eV_per_atom": -0.268, "structure_is_by_analogy": true}], "energy_above_that_mixture_meV_per_atom": 41}, "structure": {"cell": {"a": 10.547, "b": 4.42, "c": 15.241, "beta": 109.35}, "sites": [["La", "4i", 0.0468, 0, 0.3938], ["La", "4i", 0.1143, 0, 0.9245], ["La", "4i", 0.2444, 0, 0.2278], ["Cu", "4i", 0.3778, 0, 0.4561], ["Cu", "4i", 0.409, 0, 0.9222], ["Cu", "4i", 0.4627, 0, 0.7726], ["Ag", "4i", 0.253, 0, 0.6115]], "relaxed_in": "r²SCAN", "before_relaxation": {"source": "a calculated one from the Alexandria database", "space_group": "C2/m", "cell": {"a": 10.752, "b": 4.4, "c": 15.196, "beta": 109.12}, "sites": [["La", "4i", 0.0423, 0, 0.3917], ["La", "4i", 0.1123, 0, 0.9245], ["La", "4i", 0.2401, 0, 0.2267], ["Cu", "4i", 0.3784, 0, 0.4567], ["Cu", "4i", 0.4063, 0, 0.9224], ["Cu", "4i", 0.4681, 0, 0.7721], ["Ag", "4i", 0.255, 0, 0.6107]]}}, "notes_on_the_results": {"notes": ["DFT reaches this structure both by itself and after a learned potential has taken the relaxation's first steps. No distortion of lower symmetry was looked for, except any that an order of spins or orbitals brings, so the crystal may be unstable against one.", "No lower state came from starting with parallel or opposed spins. The first, coarse run had moments, which died in the relaxation."]}, "run_times": {"relaxation_and_ground_state": ["The learned potential PET-MAD, first guess at the structure, which DFT may not use (14 atoms): 16 s on 4 vCPUs (Intel Xeon).", "r²SCAN single point, 4 runs (14 atoms): from 29 s (120 k-points, light settings) to 2.6 min (36 k-points, spin-polarised) on 4 vCPUs (Intel Xeon), summing to 5.0 min.", "r²SCAN single point, 9 runs: from 17 s (14 atoms, 288 k-points) to 84 s (14 atoms, 120 k-points, spin-polarised, light settings) on 16 vCPUs, summing to 5.9 min.", "r²SCAN relaxation, 4 runs (14 atoms): from 13 s (54 k-points, 6 steps) to 1.7 min (144 k-points, spin-polarised, 9 steps) on 16 vCPUs, summing to 3.6 min.", "r²SCAN single point with band energies (14 atoms, 144 k-points, bands at 232 k-points): 35 s on 16 vCPUs (AMD EPYC).", "Together these used 3.0 vCPU-hours."]}}